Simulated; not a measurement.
{"formula": "SrCdBiI", "space_group": "R-3m", "property": "electric field gradients and quadrupole couplings", "method": {"name": "r²SCAN+rVV10", "program": "dft", "known_error": "In our tests on 74 crystals, 83 quadrupole couplings of various elements lay typically 10% from the measured ones, and within 25% four times in five, though small ones can be far off."}, "notes": ["The gradients are for atoms at rest. Vzz is the tensor's principal value of largest size. A coupling is the size of eQVzz/h, for the isotope's tabulated quadrupole moment Q (Stone, IAEA, INDC(NDS)-0833, 2021, and for Bi arXiv:2503.19488). The gradients are calculated with harder PAW data than usual, which can change the gradients at elements other than Bi by about a tenth.", "Spin–orbit coupling is left out, which can move the gradients at and beside Bi and I. In our tests it moved some heavy elements' by next to nothing, and Bi's in Bi₂Se₃ by over half.", "The remaining notes are on the crystal's structure and ground state.", "Without spin–orbit coupling, the gap in r²SCAN+rVV10 of a compound of Pb, Bi or Po can be far wider than the real one, as it is in PbTe and Bi₂Te₃.", "With spin–orbit coupling a gap in r²SCAN+rVV10 is usually too narrow, so it needn't be nearer the real one than the gap without."], "structure": {"cell": {"a": 4.809, "c": 44.414}, "sites": [["Sr", "6c", 0, 0, 0.09], ["Cd", "6c", 0, 0, 0.3107], ["Bi", "6c", 0, 0, 0.3788], ["I", "6c", 0, 0, 0.2038]], "relaxed_in": "r²SCAN+rVV10", "starting_structure": "a calculated one from the Alexandria database"}, "values": {"sites": {"Sr": {"Vzz_1e21_V_per_m2": 0.79, "asymmetry": 0.0, "isotope": "87Sr", "quadrupole_coupling_size_MHz": 5.84, "highest_NQR_line_MHz": 0.973}, "Cd": {"Vzz_1e21_V_per_m2": 0.035, "asymmetry": 0.0}, "Bi": {"Vzz_1e21_V_per_m2": -2.83, "asymmetry": 0.0, "Vzz_axis": "along c (towards a neighbouring Cd)", "isotope": "209Bi", "quadrupole_coupling_size_MHz": 28.9, "highest_NQR_line_MHz": 4.81}, "I": {"Vzz_1e21_V_per_m2": -3.22, "asymmetry": 0.0, "isotope": "127I", "quadrupole_coupling_size_MHz": 53.6, "highest_NQR_line_MHz": 16.1}}}, "ground_state": {"method": "r²SCAN+rVV10", "program": "dft", "energy_above_hull_meV_per_atom": 13, "magnetic_order": "none"}, "notes_on_the_results": {"notes": ["By Löwdin's projections, Bi's p orbital along the axis of Vzz holds 1.48 electrons, and the two across it 1.46 each on average. These counts move charge from anions to cations, so they compare only between sites with like neighbours, and to about 0.03 electron. In our tests an imbalance of under 0.2 electron followed the gradient poorly."]}, "run_times": {"this_property": ["r²SCAN+rVV10 single point with electric field gradients (8 atoms, 128 k-points, 800 eV cutoff): 69 s on 4 vCPUs (Intel Xeon).", "r²SCAN+rVV10 single point (8 atoms, 128 k-points): 31 s on 4 vCPUs (Intel Xeon).", "Together these used 6.7 vCPU-minutes."]}}